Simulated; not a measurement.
{"title": "Selective deposition: the packing of a layer of BuSH [butanethiol] on wurtzite CoO(0001) with 5.7 bridging OH per nm² (a model of cobalt's native oxide)", "series": [{"series": "Selective deposition: a layer of BuSH [butanethiol] on each surface", "what_changes": "the surface"}, {"series": "Selective deposition: a layer of each inhibitor on wurtzite CoO(0001) with 5.7 bridging OH per nm² (a model of cobalt's native oxide)", "what_changes": "the inhibitor"}], "layer": "a layer of C₄H₉S from BuSH, held by S–Co bonds, in place of some of the face's OH", "equation": "BuSH + OH* → C₄H₉S* + H₂O", "notation": "A star marks what is bound to the surface.", "method": {"slab": "The slab was cut from the bulk crystal, with 3 bilayers, an OH across each pair of top Co, and H on half of its back's O, so that every Co is Co(II) with four bonds. The whole slab was relaxed, and its lowest bilayer then held. An anneal with a learned potential moved half of the OH to other pairs, which r²SCAN+rVV10 found lower. Its moments are opposed, in the lowest collinear order that a search found, and its lattice is kept hexagonal. For this record DFT relaxed all but the 40 held atoms of the slab's 120 (Co₄₈H₁₆O₅₆), in a periodic cell of 12.74 by 12.74 Å at 120° (1.40 nm²) that is 30 Å high.", "dft": "Plane-wave PAW DFT, with a cutoff of 540 eV (around which the plane waves fade out), the Γ point alone, Gaussian smearing of 0.01 eV and a dipole correction. Each gas is one molecule in a box, at the same cutoff. Structures were converged on r²SCAN+rVV10's own forces, nearly always to 0.04 eV/Å, and to 0.1 unless a doubt says otherwise, by our optimiser, in which a learned potential only chooses the next point. Each energy is then a single point with a search for lower electronic states, magnetic ones included. That search keeps the slab's magnetic order. The values in HSE06-D3(BJ), optB88-vdW and rev-vdW-DF2 are such single points on r²SCAN+rVV10's structures, and not those methods' own minima or saddles.", "form": "Its form is the product of a first reaction on the clean face: condensation of its S–H with the face's O–H group. Our rule on r²SCAN+rVV10's rates picked it as the likeliest to last, of the forms that were calculated.", "search": "Molecules were added one at a time, from 616 starts in all, which the potential PET-MAD (PET-MAD-S 1.6, learned from r²SCAN without spin), with D3(BJ) added, relaxed and ranked. In that search each took the lowest site that was left, and the earlier ones kept theirs, though DFT may have preferred other sites at each coverage. The best were also annealed from 450 K with a second learned potential. At each listed coverage DFT took a few steps from the best few of each search, and relaxed the lowest. A lower packing may exist.", "warnings": "The optimiser's points go through the program's interface for dynamics, which can warn of a trajectory's energy whenever the search jumps to an unrelated structure. A real change of electronic state at a given structure shows against its single point, and is then listed as a doubt."}, "known_errors": ["This method's transition states missed our check against measurements: r²SCAN+rVV10 put 18 of 19, mostly of small molecules on silicon and metals, lower against the gas than experiments do, and was off by 0.38 eV on average (76% of their mean size, or 3.7 decades in a rate at 250 °C), and rev-vdW-DF2 by 0.30 eV (59%). A second check judged r²SCAN+rVV10's mean errors by pass marks that we fixed beforehand. Its measurements are mostly of small molecules, and its desorptions mostly of weakly bound ones, near 200 K. The 55 free-energy barriers to desorption from metals were 22% off, mostly too high, which passes, but is no better than guessing one value for all (rev-vdW-DF2 was 30% off, mostly too low, and misses). Without Au and Ag r²SCAN+rVV10's error is 32%, which would miss. The 31 on bare oxides and graphite were 18% off, which passes (rev-vdW-DF2 was 29% off, and misses). The 20 prefactors of desorption were 1.5 decades off, mostly too high, which only just passes, but is no better than guessing one value for all. The 16 free-energy barriers to a first reaction on metals were 26% off, mostly too low, which misses (rev-vdW-DF2 was 26% off, mostly too low, and misses). The 14 free-energy barriers to a layer's decomposition on metals were 51% off, mostly too high, which misses, and is no better than guessing one value for all (rev-vdW-DF2 was 50% off, and misses). The worst was four times too high, in a perfect layer that left its fragments no free site, and 3 more layers gave no value. The 10 chances that a precursor reacts at a collision were 4.2 decades off, too high in 8, which misses, and is no better than guessing one value for all (rev-vdW-DF2 was 4.0 decades off, too high in 8, and misses). About half of those references are our estimates from the dose that saturates a face, whereas the calculation is for its best site. The 12 chances that H₂ or CH₄ reacts at a collision with a metal were 1.6 decades off, too high in 12, which passes (rev-vdW-DF2 was 1.0 decades off, too high in 10, and passes). The 43 full layers' densities were 27% off, which misses. On metals the outcome was right for 42 of 43 molecules that react on heating, and 18 of 27 that leave whole, which misses. Another 5 of its slowest cases hadn't ended. No rate was checked for a precursor of Mo, Ru or Hf, on a native oxide, or for any precursor on a layer.", "Of 30 random early layers that were searched again, twice as hard and from another seed, 28 (nine on conductors) were compared in r²SCAN+rVV10, as the other two had since been given another form. The full layer's count changed in 10 (36%), by one molecule in seven and by two in three, so its density is rough. At the same coverage the mean energy of adding moved by 0.05 eV on average (4% of its mean size), either way. The first molecule's moved by over 0.1 eV in five, and by 0.69 eV (32%) at most.", "A real native oxide is disordered, has the metal beneath it, and is closer to Co(OH)₂ and rock-salt CoO, whose Co has six bonds. Wurtzite stands in for those because a rock-salt slab had several orbital states within about 0.1 eV, between which repeated runs differed. No Hubbard U is applied to Co.", "Every molecule takes one form, that of the first on the clean face, and counts only if it lies about as close to the face as that. Later reactions, such as further bonds to the face or cross-links, are left out, as are the barriers to adding each molecule. The cell holds a whole number of molecules, so the density comes in steps of 0.71 per nm². A real layer has disorder and gaps that so small a cell can't show.", "Energies are electronic ones, extrapolated to no smearing, with no zero-point, thermal or entropy terms and no spin–orbit coupling. They hold for this slab and coverage, and the slab's size wasn't varied for this case.", "These are calculated steps on ideal slabs, and no forecast of whether or where a film grows, even where the methods agree. A rule that we built on such steps called 22 of 50 published cases of selective deposition rightly (44%), where always saying “no selectivity” gets 25.", "On the cobalt oxide, rev-vdW-DF2 and optB88-vdW nearly close the slab's gap (to 0.1 and 0.2 eV, against 0.9 in r²SCAN+rVV10 and 2.6 in HSE06-D3(BJ)), so their values there deserve less trust. For two layers' loss by heat they put the products 0.4 to 1.1 eV (18 to 36%) below r²SCAN+rVV10's, where HSE06-D3(BJ) put them 0.3 eV above."], "coverages": {"about": "An energy of adding is the equation's, for each molecule that was added since the row before, and is negative where that is favourable. Heights are those of each molecule's top atom above the clean face's four highest heavy atoms. The hidden share and the widest opening (a circle's diameter) are of the molecules' van der Waals spheres, seen from straight above. The spacing is the mean distance to the nearest molecule's foot. Charges are Bader's, for each molecule's largest fragment. All but the energies are r²SCAN+rVV10's.", "in_order": [{"molecules": 0, "per_nm2": 0.0, "protons_on_the_face": {"O–H": 8}, "dipole_e_Å": -0.71, "cell's_moment_muB": 0.0, "levels_from_the_vacuum_eV": {"highest_filled": -4.2, "lowest_empty": -3.26}}, {"molecules": 1, "per_nm2": 0.7, "energy_of_adding_eV": {"r²SCAN+rVV10": -0.87, "rev-vdW-DF2": -0.94, "optB88-vdW": -1.01, "HSE06-D3(BJ)": -0.94}, "bonds_to_the_face": {"S–Co": {"for_each_molecule": 2.0, "mean_Å": 2.32}}, "heights_Å": [3.6], "spacing_Å": 12.7, "hidden_share": 0.24, "widest_opening_Å": 7.8, "charge_e": -0.51, "protons_on_the_face": {"O–H": 7}, "dipole_e_Å": -0.65, "cell's_moment_muB": 0.0, "levels_from_the_vacuum_eV": {"highest_filled": -4.11, "lowest_empty": -3.16}}, {"molecules": 2, "per_nm2": 1.4, "bonds_to_the_face": {"S–Co": {"for_each_molecule": 2.0, "mean_Å": 2.33}}, "heights_Å": [3.7, 3.7], "spacing_Å": 5.7, "hidden_share": 0.47, "widest_opening_Å": 6.2, "charge_e": -0.51, "protons_on_the_face": {"O–H": 6}, "dipole_e_Å": -0.61, "cell's_moment_muB": 0.0, "levels_from_the_vacuum_eV": {"highest_filled": -4.06, "lowest_empty": -3.09}}, {"molecules": 3, "per_nm2": 2.1, "bonds_to_the_face": {"S–Co": {"for_each_molecule": 2.0, "mean_Å": 2.33}}, "heights_Å": [3.6, 3.7, 3.8], "spacing_Å": 5.7, "hidden_share": 0.7, "widest_opening_Å": 5.2, "charge_e": -0.51, "protons_on_the_face": {"O–H": 5}, "dipole_e_Å": -0.54, "cell's_moment_muB": 0.0, "levels_from_the_vacuum_eV": {"highest_filled": -3.98, "lowest_empty": -2.99}}, {"molecules": 4, "per_nm2": 2.8, "bonds_to_the_face": {"S–Co": {"for_each_molecule": 2.0, "mean_Å": 2.33}}, "heights_Å": [3.7, 3.7, 3.8, 4.1], "spacing_Å": 5.7, "hidden_share": 0.9, "widest_opening_Å": 1.8, "charge_e": -0.51, "protons_on_the_face": {"O–H": 4}, "dipole_e_Å": -0.53, "cell's_moment_muB": 0.0, "levels_from_the_vacuum_eV": {"highest_filled": -3.97, "lowest_empty": -2.96}}, {"molecules": 5, "per_nm2": 3.6, "bonds_to_the_face": {"S–Co": {"for_each_molecule": 2.0, "mean_Å": 2.33}}, "heights_Å": [3.7, 4.1, 4.2, 4.7, 6.5], "spacing_Å": 4.1, "hidden_share": 0.94, "widest_opening_Å": 1.7, "charge_e": -0.51, "protons_on_the_face": {"O–H": 3}, "dipole_e_Å": -0.58, "cell's_moment_muB": 0.0, "levels_from_the_vacuum_eV": {"highest_filled": -4.02, "lowest_empty": -3.03}}, {"molecules": 6, "per_nm2": 4.3, "bonds_to_the_face": {"S–Co": {"for_each_molecule": 2.2, "mean_Å": 2.37}}, "heights_Å": [3.9, 5.0, 5.5, 5.7, 6.3, 6.4], "spacing_Å": 4.0, "hidden_share": 0.97, "widest_opening_Å": 1.0, "charge_e": -0.53, "protons_on_the_face": {"O–H": 2}, "dipole_e_Å": -0.32, "cell's_moment_muB": 0.0, "levels_from_the_vacuum_eV": {"highest_filled": -3.71, "lowest_empty": -2.69}}, {"molecules": 7, "per_nm2": 5.0, "bonds_to_the_face": {"S–Co": {"for_each_molecule": 2.0, "mean_Å": 2.35}}, "heights_Å": [5.3, 5.7, 5.9, 6.2, 6.2, 6.3, 6.3], "spacing_Å": 3.9, "hidden_share": 0.96, "widest_opening_Å": 1.8, "charge_e": -0.51, "protons_on_the_face": {"O–H": 1}, "dipole_e_Å": -0.51, "cell's_moment_muB": 0.0, "levels_from_the_vacuum_eV": {"highest_filled": -4.0, "lowest_empty": -3.04}}, {"molecules": 8, "per_nm2": 5.7, "is": "the full layer", "bonds_to_the_face": {"S–Co": {"for_each_molecule": 2.0, "mean_Å": 2.33}}, "heights_Å": [5.9, 6.2, 6.3, 6.3, 6.3, 6.4, 6.4, 6.4], "spacing_Å": 3.8, "hidden_share": 0.99, "widest_opening_Å": 0.4, "charge_e": -0.5, "dipole_e_Å": -0.48, "cell's_moment_muB": 0.0, "levels_from_the_vacuum_eV": {"highest_filled": -3.96, "lowest_empty": -2.97}}]}, "full_layer": {"criterion": "By our own criterion the layer is full once further molecules would each gain over 1.0 eV less than the first, on average. That is, roughly and within bounds of our own, how much more weakly a molecule could bind and still be taken up and stay at 200 °C.", "molecules": 8, "per_nm2": 5.7, "beyond": "The search saw no open site left of the sort that this form needs.", "count_by_each_method_among_the_listed_coverages": {"r²SCAN+rVV10": 8, "rev-vdW-DF2": 8, "optB88-vdW": 8, "HSE06-D3(BJ)": 8}}, "values": [{"quantity": "the energy of adding the first molecule", "eV": {"r²SCAN+rVV10": -0.87, "rev-vdW-DF2": -0.94, "optB88-vdW": -1.01, "HSE06-D3(BJ)": -0.94}, "agreement": "The slab's 4 methods with dispersion agree on the sign, and span 0.14 eV, or 16% of r²SCAN+rVV10's value."}, {"quantity": "the mean energy of adding a molecule, up to the full layer", "eV": {"r²SCAN+rVV10": -0.83, "rev-vdW-DF2": -0.99, "optB88-vdW": -1.08, "HSE06-D3(BJ)": -0.93}, "agreement": "The slab's 4 methods with dispersion agree on the sign, and span 0.25 eV, or 30% of r²SCAN+rVV10's value."}], "structure": {"about": "The full layer as r²SCAN+rVV10 relaxed it, in Å, without the hydrogens on carbon. The vacuum lies along +z.", "cell_in_the_plane": [[12.74, 0.0], [-6.37, 11.03]], "molecules": ["C 4.41 3.52 19.83; C 4.09 2.85 18.50; C 4.92 3.39 17.35; C 4.63 2.69 16.04; S 5.75 3.26 14.71", "C 4.46 9.27 19.79; C 4.12 8.51 18.51; C 4.92 9.01 17.31; C 4.60 8.25 16.04; S 5.70 8.80 14.68", "C 1.37 5.73 19.77; C 0.96 6.20 18.38; C 1.89 5.67 17.29; C 1.52 6.23 15.93; S 2.74 5.65 14.68", "C 7.51 5.54 19.74; C 7.20 6.18 18.39; C 8.11 5.66 17.29; C 7.82 6.28 15.93; S 9.07 5.70 14.71", "C -5.17 11.38 19.75; C -5.56 11.85 18.35; C -4.66 11.26 17.27; C -4.94 11.82 15.89; S -3.68 11.19 14.70", "C -1.87 3.64 19.81; C -2.26 2.98 18.50; C -1.48 3.52 17.31; C -1.77 2.76 16.03; S -0.65 3.29 14.69", "C 7.34 -0.10 19.71; C 7.18 0.63 18.38; C 8.11 0.08 17.30; C 7.86 0.73 15.95; S 9.10 0.17 14.72", "C -1.97 7.78 19.34; C -2.43 8.94 18.48; C -1.54 9.23 17.27; C -1.76 8.28 16.10; S -0.67 8.77 14.71"], "atoms_of_the_face_that_they_are_bonded_to": "Co -0.16 1.96 12.87; Co -1.51 4.46 12.92; Co -3.36 7.20 12.92; Co -4.70 10.21 12.82; Co 3.04 1.71 12.92; Co 1.69 4.73 12.80; Co -0.21 7.47 12.85; Co -1.55 9.97 12.94; Co 6.22 1.95 12.88; Co 4.87 4.44 12.94; Co 3.02 7.18 12.91; Co 1.68 10.21 12.84; Co 9.40 1.72 12.93; Co 8.05 4.75 12.82; Co 6.16 7.48 12.84; Co 4.82 9.97 12.91"}, "run_times": ["search for a layer's packing with the learned potential PET-MAD and D3(BJ), 9 runs (134 to 246 atoms): 9 to 849 s each on 32 vCPUs (AMD EPYC, Intel Xeon).", "r²SCAN+rVV10 relaxation, with the learned potential PET-MAD, given Zn for Co, choosing the steps, 3 runs (120 to 204 atoms): 276 to 862 s each on 16 vCPUs (AMD EPYC).", "r²SCAN+rVV10 single point, with a search for lower electronic states, 11 runs (120 to 216 atoms): 253 to 1,092 s each on 16 vCPUs (AMD EPYC, Intel Xeon).", "anneals by molecular dynamics, and relaxations with a learned potential, and not DFT, 8 runs (132 to 216 atoms): 131 to 195 s each on one shared H100.", "r²SCAN+rVV10 start of a relaxation, with the learned potential PET-MAD, given Zn for Co, choosing the steps, 40 runs (132 to 216 atoms): 264 to 2,388 s each on 16 vCPUs (AMD EPYC, Intel Xeon).", "r²SCAN+rVV10 relaxation of a molecule in the DFT code, with the learned potential PET-MAD choosing the steps, 2 runs (3 to 15 atoms): 24 to 39 s each on 8 vCPUs (AMD EPYC, Intel Xeon).", "r²SCAN+rVV10 single point of a molecule in the DFT code, with a search for lower electronic states, 2 runs (3 to 15 atoms): 27 to 36 s each on 8 vCPUs (AMD EPYC, Intel Xeon).", "search for a layer's weakest molecule with the learned potential PET-MAD and D3(BJ) (232 atoms): 142 s on 16 vCPUs (Intel Xeon).", "rev-vdW-DF2 single point, with a search for lower electronic states, 9 runs (120 to 216 atoms): 128 to 854 s each on 16 vCPUs (AMD EPYC, Intel Xeon).", "optB88-vdW single point, with a search for lower electronic states, 9 runs (120 to 216 atoms): 125 to 1,016 s each on 16 vCPUs (AMD EPYC, Intel Xeon).", "HSE06-D3(BJ) single point, with a search for lower electronic states, 9 runs (120 to 216 atoms): 1,141 to 4,216 s each on 16 vCPUs (AMD EPYC, Intel Xeon).", "rev-vdW-DF2 single point of a molecule in the DFT code, with a search for lower electronic states, 2 runs (3 to 15 atoms): 9 to 24 s each on 8 vCPUs (AMD EPYC).", "optB88-vdW single point of a molecule in the DFT code, with a search for lower electronic states, 2 runs (3 to 15 atoms): 9 to 21 s each on 8 vCPUs (AMD EPYC).", "HSE06-D3(BJ) single point of a molecule in the DFT code, with a search for lower electronic states, 2 runs (3 to 15 atoms): 9 to 27 s each on 8 vCPUs (AMD EPYC)."]}